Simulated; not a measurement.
{"series": "Wet etching by water, with 3 further water molecules: SiF₃ bound to a substituted Si", "what_changes": "the group that leaves", "about": "These values are gathered from the members' own records, and the series may have further members that aren't given here. A pair of members is compared in the methods that have both. The methods disagree on it if two put it in opposite orders, each by more than any stated margin, and it's otherwise too close to tell if one is within that margin. Signs are counted likewise. A percentage is null where the mean size is within the margin. Agreement between methods doesn't show that they're right.", "quantities": [{"quantity": "the free-energy barrier at 25 °C, in kJ/mol, as the largest rise from the separate reactants, their complex or an intermediate", "methods_and_checks": ["Each cluster is a free molecule, whose name gives the bond that breaks after a dash, or as atoms 1 and 2 of its SMILES, and one step's rate isn't a film's etch rate. The functionals' values are def2-TZVPD single points by PySCF 2.15.1, in SMD water unless another continuum is named, on B3LYP-D4's structures, which a learned potential proposed, and with B3LYP-D4's vibrations. Any CCSD(T) is Psi4 1.11's DLPNO, with MP2's correction to the basis limit and ωB97M-V's solvation. The separate reactants are the cluster alone, and the etchant with its waters, each at 1 mol/L but for water, which is pure. Every method's barrier is along the path whose top is the lowest found by ωB97M-V, though it may start from a minimum beside that path, and every method's highest free energy is on that same path, which needn't be the lowest by the other methods. These calculations missed their check against measurements. ωB97M-V's barriers are 13 kJ/mol (17%) off on average for molecules in water, and order 49 of 53 clearly different pairs rightly, but its differences are about as far off as the measured ones are large. Against films' etch rates it's 27 kJ/mol (30%) off for Si, Ge and their compounds, and 44 (54%) too low for metals' oxides. It orders only 24 of 35 clear pairs of films rightly, and wrongly makes nitride faster than silica in dilute HF, and Ge slower than Si in H₂O₂."], "members": [{"member": "SiF₃–SiH₃", "note": "Associative.", "ωB97M-V": 99.2, "PBE0-D3(BJ)": 96.1, "r²SCAN-D4": 87.8, "LC-ωPBE-D3(BJ)": 112.7, "CCSD(T)": 115.0, "ωB97M-V in C-PCM": 114.6}, {"member": "SiF₃–SiH₂OH", "note": "Associative.", "ωB97M-V": 83.5, "PBE0-D3(BJ)": 93.0, "r²SCAN-D4": 90.3, "LC-ωPBE-D3(BJ)": 106.5, "CCSD(T)": 99.4, "ωB97M-V in C-PCM": 88.2}, {"member": "SiF₃–Si(OH)₃", "note": "Associative.", "ωB97M-V": 88.1, "PBE0-D3(BJ)": 93.2, "r²SCAN-D4": 90.5, "LC-ωPBE-D3(BJ)": 108.5, "ωB97M-V in C-PCM": 92.5}, {"member": "SiF₃–SiH₂F", "note": "Associative.", "ωB97M-V": 79.7, "PBE0-D3(BJ)": 82.8, "r²SCAN-D4": 83.6, "LC-ωPBE-D3(BJ)": 98.1, "CCSD(T)": 96.8, "ωB97M-V in C-PCM": 92.4}, {"member": "SiF₃–SiF₃", "note": "Associative.", "ωB97M-V": 49.6, "PBE0-D3(BJ)": 57.7, "r²SCAN-D4": 60.2, "LC-ωPBE-D3(BJ)": 71.1, "ωB97M-V in C-PCM": 58.0}, {"member": "SiF₃–SiH₂CH₃", "note": "Associative. Its record lists a doubt.", "ωB97M-V": 128.4, "PBE0-D3(BJ)": 127.7, "r²SCAN-D4": 110.6, "LC-ωPBE-D3(BJ)": 132.6, "CCSD(T)": 146.1, "ωB97M-V in C-PCM": 138.5}, {"member": "SiF₃–SiH₂PH₂", "note": "Associative.", "ωB97M-V": 90.4, "PBE0-D3(BJ)": 86.8, "r²SCAN-D4": 81.8, "LC-ωPBE-D3(BJ)": 103.4, "CCSD(T)": 100.6, "ωB97M-V in C-PCM": 101.6}], "agreement": {"margin": 4.0, "all methods": {"on_each_member's_sign": {"agree": 7, "disagree": 0}, "on_each_pair's_order": {"agree": 13, "disagree": 3, "too_close_to_tell": 5}}, "PBE0-D3(BJ) against ωB97M-V": {"on_each_member's_sign": {"agree": 7, "disagree": 0}, "on_each_pair's_order": {"agree": 14, "disagree": 1, "too_close_to_tell": 6}, "mean_difference": 2.63, "mean_absolute_difference_as_percent_of_the_mean_size": 5.4, "mean_absolute_difference_in_changes_between_members_as_percent_of_their_mean_size": 23.9}, "r²SCAN-D4 against ωB97M-V": {"on_each_member's_sign": {"agree": 7, "disagree": 0}, "on_each_pair's_order": {"agree": 14, "disagree": 1, "too_close_to_tell": 6}, "mean_difference": -2.01, "mean_absolute_difference_as_percent_of_the_mean_size": 9.9, "mean_absolute_difference_in_changes_between_members_as_percent_of_their_mean_size": 47.5}, "LC-ωPBE-D3(BJ) against ωB97M-V": {"on_each_member's_sign": {"agree": 7, "disagree": 0}, "on_each_pair's_order": {"agree": 17, "disagree": 0, "too_close_to_tell": 4}, "mean_difference": 16.3, "mean_absolute_difference_as_percent_of_the_mean_size": 18.4, "mean_absolute_difference_in_changes_between_members_as_percent_of_their_mean_size": 28.4}, "ωB97M-V in C-PCM against ωB97M-V": {"on_each_member's_sign": {"agree": 7, "disagree": 0}, "on_each_pair's_order": {"agree": 18, "disagree": 0, "too_close_to_tell": 3}, "mean_difference": 9.56, "mean_absolute_difference_as_percent_of_the_mean_size": 10.8, "mean_absolute_difference_in_changes_between_members_as_percent_of_their_mean_size": 18.3}, "CCSD(T) against ωB97M-V": {"on_each_member's_sign": {"agree": 5, "disagree": 0}, "on_each_pair's_order": {"agree": 7, "disagree": 0, "too_close_to_tell": 3}, "mean_difference": 15.3, "mean_absolute_difference_as_percent_of_the_mean_size": 15.9, "mean_absolute_difference_in_changes_between_members_as_percent_of_their_mean_size": 14.4}}}, {"quantity": "the path's highest free energy above the separate reactants at 25 °C, in kJ/mol", "methods_and_checks": ["Each cluster is a free molecule, whose name gives the bond that breaks after a dash, or as atoms 1 and 2 of its SMILES, and one step's rate isn't a film's etch rate. The functionals' values are def2-TZVPD single points by PySCF 2.15.1, in SMD water unless another continuum is named, on B3LYP-D4's structures, which a learned potential proposed, and with B3LYP-D4's vibrations. Any CCSD(T) is Psi4 1.11's DLPNO, with MP2's correction to the basis limit and ωB97M-V's solvation. The separate reactants are the cluster alone, and the etchant with its waters, each at 1 mol/L but for water, which is pure. Every method's barrier is along the path whose top is the lowest found by ωB97M-V, though it may start from a minimum beside that path, and every method's highest free energy is on that same path, which needn't be the lowest by the other methods. These calculations missed their check against measurements. ωB97M-V's barriers are 13 kJ/mol (17%) off on average for molecules in water, and order 49 of 53 clearly different pairs rightly, but its differences are about as far off as the measured ones are large. Against films' etch rates it's 27 kJ/mol (30%) off for Si, Ge and their compounds, and 44 (54%) too low for metals' oxides. It orders only 24 of 35 clear pairs of films rightly, and wrongly makes nitride faster than silica in dilute HF, and Ge slower than Si in H₂O₂."], "members": [{"member": "SiF₃–SiH₃", "ωB97M-V": 99.2, "PBE0-D3(BJ)": 96.1, "r²SCAN-D4": 87.8, "LC-ωPBE-D3(BJ)": 112.7, "CCSD(T)": 115.0, "ωB97M-V in C-PCM": 114.6}, {"member": "SiF₃–SiH₂OH", "ωB97M-V": 83.5, "PBE0-D3(BJ)": 93.0, "r²SCAN-D4": 88.8, "LC-ωPBE-D3(BJ)": 106.5, "CCSD(T)": 99.4, "ωB97M-V in C-PCM": 88.2}, {"member": "SiF₃–Si(OH)₃", "ωB97M-V": 88.1, "PBE0-D3(BJ)": 89.6, "r²SCAN-D4": 85.6, "LC-ωPBE-D3(BJ)": 108.5, "ωB97M-V in C-PCM": 92.5}, {"member": "SiF₃–SiH₂F", "ωB97M-V": 79.7, "PBE0-D3(BJ)": 82.8, "r²SCAN-D4": 77.9, "LC-ωPBE-D3(BJ)": 98.1, "CCSD(T)": 96.8, "ωB97M-V in C-PCM": 92.4}, {"member": "SiF₃–SiF₃", "ωB97M-V": 16.5, "PBE0-D3(BJ)": 30.4, "r²SCAN-D4": 28.9, "LC-ωPBE-D3(BJ)": 39.4, "ωB97M-V in C-PCM": 36.4}, {"member": "SiF₃–SiH₂CH₃", "ωB97M-V": 128.4, "PBE0-D3(BJ)": 127.7, "r²SCAN-D4": 110.6, "LC-ωPBE-D3(BJ)": 132.6, "CCSD(T)": 146.1, "ωB97M-V in C-PCM": 138.5}, {"member": "SiF₃–SiH₂PH₂", "ωB97M-V": 90.4, "PBE0-D3(BJ)": 86.8, "r²SCAN-D4": 81.8, "LC-ωPBE-D3(BJ)": 103.4, "CCSD(T)": 100.6, "ωB97M-V in C-PCM": 101.6}], "agreement": {"margin": 4.0, "all methods": {"on_each_member's_sign": {"agree": 7, "disagree": 0}, "on_each_pair's_order": {"agree": 13, "disagree": 3, "too_close_to_tell": 5}}, "PBE0-D3(BJ) against ωB97M-V": {"on_each_member's_sign": {"agree": 7, "disagree": 0}, "on_each_pair's_order": {"agree": 15, "disagree": 1, "too_close_to_tell": 5}, "mean_difference": 2.94, "mean_absolute_difference_as_percent_of_the_mean_size": 6.0, "mean_absolute_difference_in_changes_between_members_as_percent_of_their_mean_size": 21.4}, "r²SCAN-D4 against ωB97M-V": {"on_each_member's_sign": {"agree": 7, "disagree": 0}, "on_each_pair's_order": {"agree": 14, "disagree": 1, "too_close_to_tell": 6}, "mean_difference": -3.49, "mean_absolute_difference_as_percent_of_the_mean_size": 10.2, "mean_absolute_difference_in_changes_between_members_as_percent_of_their_mean_size": 34.3}, "LC-ωPBE-D3(BJ) against ωB97M-V": {"on_each_member's_sign": {"agree": 7, "disagree": 0}, "on_each_pair's_order": {"agree": 17, "disagree": 0, "too_close_to_tell": 4}, "mean_difference": 16.5, "mean_absolute_difference_as_percent_of_the_mean_size": 19.7, "mean_absolute_difference_in_changes_between_members_as_percent_of_their_mean_size": 21.8}, "ωB97M-V in C-PCM against ωB97M-V": {"on_each_member's_sign": {"agree": 7, "disagree": 0}, "on_each_pair's_order": {"agree": 18, "disagree": 0, "too_close_to_tell": 3}, "mean_difference": 11.2, "mean_absolute_difference_as_percent_of_the_mean_size": 13.4, "mean_absolute_difference_in_changes_between_members_as_percent_of_their_mean_size": 18.5}, "CCSD(T) against ωB97M-V": {"on_each_member's_sign": {"agree": 5, "disagree": 0}, "on_each_pair's_order": {"agree": 7, "disagree": 0, "too_close_to_tell": 3}, "mean_difference": 15.3, "mean_absolute_difference_as_percent_of_the_mean_size": 15.9, "mean_absolute_difference_in_changes_between_members_as_percent_of_their_mean_size": 14.4}}}, {"quantity": "the free energy of the whole reaction with the neutral reagent, between separate molecules with no explicit water at 25 °C, in kJ/mol", "methods_and_checks": ["Each cluster is a free molecule, whose name gives the bond that breaks after a dash, or as atoms 1 and 2 of its SMILES, and one step's rate isn't a film's etch rate. The functionals' values are def2-TZVPD single points by PySCF 2.15.1, in SMD water unless another continuum is named, on B3LYP-D4's structures, which a learned potential proposed, and with B3LYP-D4's vibrations. Any CCSD(T) is Psi4 1.11's DLPNO, with MP2's correction to the basis limit and ωB97M-V's solvation. The separate reactants are the cluster alone, and the etchant with its waters, each at 1 mol/L but for water, which is pure.", "Against eight measured equilibria, ωB97M-V's net reactions are 28 kJ/mol (109%) too favourable for the four in which HF replaces a borate's OH, and 6 (47%) off on average for the rest."], "members": [{"member": "SiF₃–SiH₃", "ωB97M-V": -119.7, "PBE0-D3(BJ)": -102.6, "r²SCAN-D4": -118.1, "LC-ωPBE-D3(BJ)": -106.5, "CCSD(T)": -119.0, "ωB97M-V in C-PCM": -124.4}, {"member": "SiF₃–SiH₂OH", "ωB97M-V": -129.8, "PBE0-D3(BJ)": -112.2, "r²SCAN-D4": -127.8, "LC-ωPBE-D3(BJ)": -116.2, "CCSD(T)": -130.2, "ωB97M-V in C-PCM": -134.2}, {"member": "SiF₃–Si(OH)₃", "ωB97M-V": -135.2, "PBE0-D3(BJ)": -118.0, "r²SCAN-D4": -131.9, "LC-ωPBE-D3(BJ)": -121.3, "CCSD(T)": -136.4, "ωB97M-V in C-PCM": -139.0}, {"member": "SiF₃–SiH₂F", "ωB97M-V": -136.6, "PBE0-D3(BJ)": -119.1, "r²SCAN-D4": -134.2, "LC-ωPBE-D3(BJ)": -123.1, "CCSD(T)": -136.4, "ωB97M-V in C-PCM": -141.2}, {"member": "SiF₃–SiF₃", "ωB97M-V": -155.3, "PBE0-D3(BJ)": -138.2, "r²SCAN-D4": -151.1, "LC-ωPBE-D3(BJ)": -141.4, "CCSD(T)": -155.6, "ωB97M-V in C-PCM": -159.3}, {"member": "SiF₃–SiH₂CH₃", "ωB97M-V": -118.2, "PBE0-D3(BJ)": -100.9, "r²SCAN-D4": -117.2, "LC-ωPBE-D3(BJ)": -104.7, "CCSD(T)": -118.6, "ωB97M-V in C-PCM": -123.6}, {"member": "SiF₃–SiH₂BH₃⁻", "ωB97M-V": -93.9, "PBE0-D3(BJ)": -78.7, "r²SCAN-D4": -94.9, "LC-ωPBE-D3(BJ)": -83.6, "CCSD(T)": -96.4, "ωB97M-V in C-PCM": -96.3}, {"member": "SiF₃–SiH₂PH₂", "ωB97M-V": -118.3, "PBE0-D3(BJ)": -100.6, "r²SCAN-D4": -116.1, "LC-ωPBE-D3(BJ)": -105.0, "CCSD(T)": -118.1, "ωB97M-V in C-PCM": -123.5}], "agreement": {"margin": 4.0, "all methods": {"on_each_member's_sign": {"agree": 8, "disagree": 0}, "on_each_pair's_order": {"agree": 24, "disagree": 0, "too_close_to_tell": 4}}, "PBE0-D3(BJ) against ωB97M-V": {"on_each_member's_sign": {"agree": 8, "disagree": 0}, "on_each_pair's_order": {"agree": 24, "disagree": 0, "too_close_to_tell": 4}, "mean_difference": 17.1, "mean_absolute_difference_as_percent_of_the_mean_size": 13.6, "mean_absolute_difference_in_changes_between_members_as_percent_of_their_mean_size": 3.7}, "r²SCAN-D4 against ωB97M-V": {"on_each_member's_sign": {"agree": 8, "disagree": 0}, "on_each_pair's_order": {"agree": 24, "disagree": 0, "too_close_to_tell": 4}, "mean_difference": 1.96, "mean_absolute_difference_as_percent_of_the_mean_size": 1.8, "mean_absolute_difference_in_changes_between_members_as_percent_of_their_mean_size": 8.7}, "LC-ωPBE-D3(BJ) against ωB97M-V": {"on_each_member's_sign": {"agree": 8, "disagree": 0}, "on_each_pair's_order": {"agree": 24, "disagree": 0, "too_close_to_tell": 4}, "mean_difference": 13.2, "mean_absolute_difference_as_percent_of_the_mean_size": 10.4, "mean_absolute_difference_in_changes_between_members_as_percent_of_their_mean_size": 5.1}, "CCSD(T) against ωB97M-V": {"on_each_member's_sign": {"agree": 8, "disagree": 0}, "on_each_pair's_order": {"agree": 24, "disagree": 0, "too_close_to_tell": 4}, "mean_difference": -0.462, "mean_absolute_difference_as_percent_of_the_mean_size": 0.6, "mean_absolute_difference_in_changes_between_members_as_percent_of_their_mean_size": 5.4}, "ωB97M-V in C-PCM against ωB97M-V": {"on_each_member's_sign": {"agree": 8, "disagree": 0}, "on_each_pair's_order": {"agree": 24, "disagree": 0, "too_close_to_tell": 4}, "mean_difference": -4.31, "mean_absolute_difference_as_percent_of_the_mean_size": 3.4, "mean_absolute_difference_in_changes_between_members_as_percent_of_their_mean_size": 5.2}}}]}